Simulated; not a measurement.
{"formula": "EuAs2O6", "space_group": "P-31m", "property": "plasma frequency and Fermi velocity", "method": {"name": "r²SCAN", "program": "The DFT code and BoltzTraP2 26.3.1", "known_error": "In our tests on 28 metals, its plasma frequencies missed the measured ones by 13% in the median and were mostly too high, most of all in the magnets Fe and FeSn, at 1.7 and 2.6 times the measured."}, "notes": ["BoltzTraP2 interpolated the bands from 1369 irreducible k-points. The sums over the Fermi surface are at 300 K, without spin–orbit coupling. The plasma frequency is Drude's, unscreened. All electrons are taken to have one mean free path λ, which isn't calculated. Correlations that make electrons heavier are left out.", "r²SCAN puts europium's filled 4f states too high, so the real crystal may be a semiconductor, with no Fermi surface.", "These are the figures of the magnetic order that is given, and can change much with that order.", "The remaining notes are on the crystal's structure and ground state.", "r²SCAN can make the volume of a compound of divalent Eu 5% too small.", "Going by its formulas, the lowest mixture of competing phases holds more trivalent Eu than the crystal does. r²SCAN binds that ion too weakly, and so puts the crystal too low against that mixture, by up to about 70 meV per atom.", "r²SCAN can choose the wrong magnetic order in a metal."], "caution": "Some of these results are doubtful; see the notes after them.", "values": {"plasma_frequency_eV": 0.87, "rms_fermi_velocity_1e5_m_per_s": 1.22, "resistivity_times_mean_free_path_1e-16_ohm_m2": 176, "lowest_plasma_frequency_eV": 0.74, "highest_plasma_frequency_eV": 0.93, "resistivity_times_mean_free_path_along_best_axis_1e-16_ohm_m2": 170, "resistivity_times_mean_free_path_along_worst_axis_1e-16_ohm_m2": 179, "spin_polarisation_of_current_percent": -45}, "structure": {"cell": {"a": 4.901, "c": 5.372}, "sites": [["Eu", "1a", 0, 0, 0], ["As", "2d", "1/3", "2/3", 0.5], ["O", "6k", 0.3822, 0, 0.3062]], "relaxed_in": "r²SCAN", "starting_structure": "a calculated one from the Open Quantum Materials Database"}, "ground_state": {"method": "r²SCAN", "program": "dft", "energy_above_hull_meV_per_atom": 48, "magnetic_order": "ferromagnetic", "kind_of_order_is_decided_in_this_method": false}, "notes_on_the_results": {"notes": ["The plasma frequency is 0.93 eV in the ab plane and 0.74 along c, with a root mean square of 0.87.", "The resistivity times λ is 179 × 10⁻¹⁶ Ω m² in the ab plane and 170 along c, with a harmonic mean of 176.", "The mean plasma frequency is 0.46 eV for the majority spin and 0.74 eV for the minority spin, which add in squares. In these sums the two spins have 0.23 and 0.01 states per eV and atom, with root-mean-square velocities of 0.66 and 4.25 × 10⁵ m/s. With one relaxation time, the current's spin polarisation is 45%, in favour of the minority spin.", "In this method it has few carriers, whose number rests on a slight overlap of the bands, so these figures are only rough.", "The remaining notes are on the crystal's structure and ground state.", "Another structure of this formula, one built by analogy with a form of SrAs₂O₆, in space group P6_3/mcm, lies 6 meV per atom below the crystal.", "The magnetic order is undecided, since the lowest states are too close to rank with confidence.", "r²SCAN puts europium's filled 4f states too high, which often closes a gap, and then makes its magnetic order unreliable. In that functional the crystal's electrons nearly fill whole bands, so the real one may well be a semiconductor."]}, "run_times": {"this_property": ["r²SCAN single point with band energies, 5 runs (9 atoms, 800 k-points, spin-polarised): from 32 s (bands at 498 k-points) to 65 s (bands at 1,369 k-points) on 16 vCPUs (Intel Xeon), summing to 4.2 min.", "BoltzTraP2, band interpolation and Boltzmann transport, 3 runs (9 atoms, 9 bands): from 6 s (198 irreducible k-points) to 12 s (1,369 irreducible k-points) on 4 vCPUs (AMD EPYC), summing to 24 s.", "Together these used 69 vCPU-minutes."]}}